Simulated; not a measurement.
{"formula": "Dy4GaSbS9", "space_group": "Aea2", "property": "relaxed structure and ground state", "method": {"name": "r²SCAN+D4", "program": "our DFT code", "in_general": "The crystal is relaxed with density functional theory in our DFT code, a plane-wave PAW code, using r²SCAN+D4, with spin. That is r²SCAN, a meta-GGA functional, with the D4 correction for dispersion forces. DFT starts from a learned potential's guess (PET-MAD or PET-OMat) where that lies near the starting structure, and from the starting structure too where the guess goes far. A few collinear magnetic orders are tried wherever a moment survives, and the relaxation keeps the starting symmetry unless such an order lowers it. All this is at 0 K, for perfectly ordered crystals, without zero-point energy, spin–orbit coupling or a Hubbard U. D4 adds an attraction between pairs of atoms, whose strength goes by their elements, their numbers of neighbours and their estimated charges, and a term for triples. For many elements the pairs' strength can change abruptly with the number of neighbours, which put steps of up to 40 meV per atom in the energies of their measured crystals as we scaled the cells. Such steps turned up with Be, Na, Mg, K, Ca, Cr, Mn, Fe, Co, Ni, Rb, Sr, Tc, Ru, Pd, In, Sn, Cs, Ba, Eu, Re, Os, Tl and Pb, though seldom with some of them. Smaller ones, of up to about 7 meV per atom, also turned up with some of the other elements, most often Mo and W.", "caveats": ["Holding 4f in the core leaves false steps in formation energy. Beyond La's own error against measurement, our sesquioxides in plain r²SCAN are bound too weakly by 0.4 eV for each Pr, 0.25 for Nd and 0.1 for Sm, and too strongly by up to 0.1 for Tb to Er and 0.2 for Tm.", "The steps are smaller in alloys. The energy above competing phases mostly cancels these steps. A frozen 4f shell overstates the lanthanides' contraction. In our r²SCAN tests against measured cells, insulators' volumes were typically 2% too large with Pr or Nd and 1 to 2% too small with Dy to Tm, against 0.5% too large with Y, La or Lu.", "Our PAW files hold the 4f electrons of Dy in the core, as those of a trivalent ion, so its 4f moments and levels are left out unless a method treats that shell by name."]}, "notes": ["Dy is calculated as trivalent, with its 4f electrons held in the core, so their moment and levels are left out. Its PAW file is pslibrary's, regenerated by Quantum ESPRESSO 7.5's atomic code with an added f projector that was set by agreement with VASP.", "Holding 4f in the core leaves false steps in formation energy. Beyond La's own error against measurement, our sesquioxides in plain r²SCAN are bound too weakly by 0.4 eV for each Pr, 0.25 for Nd and 0.1 for Sm, and too strongly by up to 0.1 for Tb to Er and 0.2 for Tm. Gd's and Lu's, with 4f in the valence, are 0.15 and 0.2 too weak on that scale. The steps are smaller in alloys. The energy above competing phases mostly cancels these steps. A frozen 4f shell overstates the lanthanides' contraction. In our r²SCAN tests against measured cells, insulators' volumes were typically 2% too large with Pr or Nd and 1 to 2% too small with Dy to Tm, against 0.5% too large with Y, La or Lu."], "values": {"volume_Å3_per_atom": 21.63, "density_g_per_cm3": 5.78, "formation_energy_eV_per_atom": -1.833, "band_gap_eV": 2.6, "least_direct_gap_eV": 2.66, "magnetic_order_without_4f_moments": "none"}, "structure": {"cell": {"a": 13.443, "b": 13.779, "c": 14.013}, "sites": [["Dy", "8b", 0.1002, 0.1719, 0], ["Dy", "8b", 0.1035, 0.1094, 0.452], ["Dy", "8b", 0.1853, 0.1663, 0.7184], ["Dy", "8b", 0.1873, 0.3905, 0.4914], ["Ga", "8b", 0.0906, 0.3949, 0.2269], ["Sb", "8b", 0.1141, 0.4201, 0.7616], ["S", "4a", 0, 0, 0.0081], ["S", "4a", 0, 0, 0.6333], ["S", "8b", 0.0127, 0.1935, 0.8203], ["S", "8b", 0.0686, 0.2536, 0.5751], ["S", "8b", 0.0815, 0.0949, 0.2547], ["S", "8b", 0.0997, 0.4092, 0.9358], ["S", "8b", 0.1893, 0.3008, 0.1317], ["S", "8b", 0.1968, 0.4877, 0.3159], ["S", "8b", 0.2439, 0.2327, 0.3864], ["S", "8b", 0.2471, 0.0576, 0.071]], "relaxed_in": "r²SCAN+D4", "starting_structure": "a measured one from the Crystallography Open Database", "before_relaxation": {"space_group": "Aea2", "cell": {"a": 13.476, "b": 13.81, "c": 14.011}, "sites": [["Dy", "8b", 0.1007, 0.1714, 0], ["Dy", "8b", 0.1037, 0.1111, 0.448], ["Dy", "8b", 0.183, 0.1655, 0.717], ["Dy", "8b", 0.1869, 0.3905, 0.4901], ["Ga", "8b", 0.0917, 0.3945, 0.2268], ["Sb", "8b", 0.113, 0.4199, 0.7597], ["S", "4a", 0, 0, 0.0085], ["S", "4a", 0, 0, 0.6344], ["S", "8b", 0.0104, 0.1956, 0.8212], ["S", "8b", 0.0681, 0.2534, 0.5738], ["S", "8b", 0.0818, 0.0944, 0.2499], ["S", "8b", 0.0991, 0.4103, 0.9335], ["S", "8b", 0.1902, 0.301, 0.1311], ["S", "8b", 0.1966, 0.4888, 0.3156], ["S", "8b", 0.2453, 0.2338, 0.3845], ["S", "8b", 0.2485, 0.0574, 0.0693]]}}, "measured": ["Measured at an unlisted temperature: a = 13.476 Å, b = 13.810 Å and c = 14.011 Å (Chen et al., Journal of the American Chemical Society, 2011; COD 4105843). The relaxed volume is 0.5% smaller. In the measured cell, the relaxed fractional coordinates put every atom within 0.06 Å of its measured place."], "notes_on_the_results": {"notes": ["Relaxed Dy₄GaSbS₉: space group Aea2, 60 atoms in the primitive cell, 21.63 Å³ per atom, 5.78 g/cm³", "Neighbours: Dy1 has 7 S (6 at 2.70 to 2.83 and 1 at 3.39 Å) [1 more S at 3.73 Å]. Dy2 has 7 S (6 at 2.67 to 2.79 and 1 at 3.27 Å) [2 more S at 3.64 to 3.70 Å]. Dy3 has 8 S (6 at 2.70 to 2.82 and 2 at 3.32 to 3.59 Å). Dy4 has 7 S at 2.68 to 2.98 Å [1 more S at 3.78 Å]. Ga has 4 S at 2.26 to 2.30 Å [GaS₄ tetrahedron, angles 106 to 113°]. Sb has 4 S (2 at 2.45, 1 at 2.64 and 1 at 2.81 Å) [SbS₄, all to one side, with angles of 80 to 159°]. S1 has 4 Dy (2 at 2.73 and 2 at 2.94 Å). S2 has 2 Ga at 2.30 Å (111° apart) and 4 Dy (2 at 3.27 and 2 at 3.59 Å). S3 has 1 Ga at 2.26 Å and 2 Dy at 2.75 and 2.80 Å. S4 and S9 have 4 Dy at 2.67 to 2.82 Å. S5 has 2 Sb at 2.45 and 2.64 Å and 2 Dy at 2.79 and 3.32 Å. S6 has 1 Sb at 2.45 Å and 4 Dy (3 at 2.75 to 2.98 and 1 at 3.39 Å). S7 has 1 Ga at 2.28 Å and 3 Dy (1 at 2.78, 1 at 2.83 and 1 at 2.85 Å). S8 has 1 Ga at 2.29 Å, 2 Dy at 2.80 and 2.82 Å and 1 Sb at 2.81 Å. S10 has 4 Dy (1 at 2.68 and 3 at 2.71 Å). The shortest Dy–Sb distance is 3.68 Å, Sb–Sb 3.78 Å, Ga–Ga 3.78 Å, Dy–Ga 3.81 Å and Dy–Dy 3.96 Å.", "Formation energy: −1.833 eV per atom, from hcp Dy (space group P6_3/mmc, with weak ferromagnetic 5d moments in r²SCAN+D4), α-Ga (space group Cmce), rhombohedral Sb (space group R-3m) and orthorhombic S₈ (space group Fddd).", "Magnetism: no moments survive from a start with parallel spins. Dy's 4f moment is left out, since its 4f electrons are held in the core.", "Band gap (r²SCAN+D4): 2.60 eV, indirect, from a point near k = (0.33, 0, 0) to the zone-boundary point k = (0, 0, 1). The least direct gap is 2.66 eV, at a point near k = (0.33, 0, 0). Here k is in the reciprocal axes of the conventional cell."]}, "run_times": {"this_calculation": ["The learned potential PET-OMat, first guess at the structure, which DFT may not use (60 atoms): 9 s on 4 vCPUs (Intel Xeon).", "Our DFT code, r²SCAN+D4 single point, 2 runs (60 atoms): 29 s (8 k-points, spin-polarised) and 30 s (32 k-points) on 16 vCPUs (AMD EPYC).", "Our DFT code, r²SCAN+D4 relaxation (60 atoms, 8 k-points, 7 steps): 45 s on 16 vCPUs (AMD EPYC).", "Our DFT code, r²SCAN+D4 single point with band energies, 2 runs (60 atoms, 8 k-points): 80 s (bands at 47 k-points) and 3.6 min (bands at 37 k-points) on 16 vCPUs.", "Together these used 1.8 vCPU-hours."]}}